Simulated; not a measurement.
{"formula": "Y2MgInN", "space_group": "P4/mmm", "property": "optical response and colour of a metal", "method": {"name": "r²SCAN", "program": "dft", "known_error": "In our tests on 21 metals, its reflectance near 633 nm missed the measured one by 4 percentage points in the median, but by 19 to 28 in copper, TiN and AuAl₂, and in an earlier test by 38 in VN."}, "notes": ["The spectrum is that of independent particles, without local fields or spin–orbit coupling. The free electrons' damping isn't calculated, but taken as 0.1 eV. The transitions between bands are smeared by 0.1 eV, and their lifetimes, which would smooth peaks and dips, are left out.", "A reflectance is a flat surface's at normal incidence, and the colour is that of its mirror reflection in daylight. They and ε are means over polarisations. The film is free-standing and has that mean ε, and the sunlight is AM1.5G. The sphere is far smaller than the wavelength, and a value for a range is a mean over photon energy. The dip is the lowest clear local minimum from 390 to 750 nm, and its place is only rough."], "caution": "Some of these results are doubtful; see the notes after them.", "values": {"unscreened_plasma_energy_of_free_electrons_eV": null, "polarisation_of_plasmon_and_onset": "none, as they are those of the mean ε", "lowest_plasmon_eV": null, "interband_onset_eV": null, "reflectance_percent": {"450 nm": 45, "550 nm": 43, "633 nm": 42, "650 nm": 42}, "permittivity_at_633_nm": {"ε1": 8.0, "ε2": 14}, "dip_in_reflectance": {"wavelength_nm": 600, "reflectance_percent": 41}, "interband_ε2": {"0.5 eV": 26, "0.75 eV": 24, "1 eV": 17, "1.25 eV": 16, "1.5 eV": 14, "2 eV": 14, "3 eV": 14, "5 eV": 6.8}, "colour_CIELAB": {"L*": 72, "a*": -2, "b*": -2, "C*": 3}, "sunlight_absorbed_by_an_opaque_piece_percent": 55, "daylight_through_a_10_nm_film_percent": 29, "width_of_hyperbolic_range_eV": 0.0, "absorption_of_a_small_sphere_in_water_um2_per_um3": {"400 to 700 nm": 13, "700 to 1350 nm": 5.7}, "mean_interband_ε2_from_800_to_2500_nm": 19}, "structure": {"cell": {"a": 4.823, "c": 4.391}, "sites": [["Y", "2e", 0, 0.5, 0.5], ["Mg", "1a", 0, 0, 0], ["In", "1c", 0.5, 0.5, 0], ["N", "1b", 0, 0, 0.5]], "relaxed_in": "r²SCAN", "starting_structure": "a calculated one from the Alexandria database"}, "ground_state": {"method": "r²SCAN", "program": "dft", "energy_above_hull_meV_per_atom": 84, "magnetic_order": "none"}, "notes_on_the_results": {"notes": ["In this method it is a semimetal, whose few free carriers depend on how the Fermi level is smeared. Their plasma energy comes out about 1.1 eV (1.0 across c and 1.2 along c), which is too rough to count as a value, and the plasmon gets none either.", "The mean ε₂ of the transitions between bands is already over 1 at 0.3 eV, the lowest energy that is looked at, so no onset is given.", "At 633 nm, depending on the polarisation, it reflects 44% across c and 37% along c, a contrast of 7 points.", "The absorption of a small sphere of it in water has no strong, clear peak between 0.5 and 5 eV, but rises to 69 μm² per μm³ by 5 eV. The sphere's plasmon needs ε₁ near −3.5 and a small ε₂.", "From 3.03 eV to 3.95 eV, ε₁ is negative for one polarisation and positive for another, and that is the widest of several such stretches. But to count as hyperbolic it has to be larger in size than ε₂ in both, and no such range is 0.05 eV wide. Within that stretch it comes nearest at 3.40 eV, where ε is −3.1 + 13i across c and 3.0 + 12i along c."]}, "run_times": {"this_property": ["r²SCAN single point with independent-particle optics (5 atoms, 588 k-points, 294-point k-mesh for the optics, 66 bands, k·p interpolation between the k-points): 25 s on 4 vCPUs (Intel Xeon)."]}}